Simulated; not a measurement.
{"formula": "La5Pt4AuAl15", "space_group": "I4mm", "property": "relaxed structure and formation energy", "method": {"name": "r²SCAN", "program": "dft", "known_error": "On alloys and other crystals with few anions or none in our tests, it missed measured formation enthalpies by 0.05 eV per atom and volumes by 1.5% on average. Its competing phases and elements may have used any of our builds. Put on one zero, their energies agreed within 0.13 meV per atom in nine of ten, but about one magnetic run in fifty ended in another state."}, "notes": ["A learned potential took the relaxation's first steps, and DFT finished it. No distortion of lower symmetry was looked for, except any that an order of spins or orbitals brings, so the crystal may be unstable against one.", "The values with spin–orbit coupling rest on a further run, with no atom moved. All the others leave it out.", "The hull is built from a list of measured and predicted phases of these elements, in the same method. Most of those were relaxed by a learned potential and then loosely by DFT, which in a few left the potential's cell as it was.", "In our tests the cohesive energies of 22 transition metals missed by 0.4 eV per atom on average, and a compound carries its elements' errors in proportion.", "The states at the Fermi level are averaged over about 0.1 eV.", "A label such as La1 counts that element's sites, in the structure's order.", "The formation energy is relative to double hcp La, fcc Pt, fcc Au and fcc Al.", "Our list of phases has no other structure of this formula, so none was compared."], "structure": {"cell": {"a": 4.362, "c": 53.88}, "sites": [["La", "2a", 0, 0, 0], ["La", "2a", 0, 0, 0.1988], ["La", "2a", 0, 0, 0.3979], ["La", "2a", 0, 0, 0.5994], ["La", "2a", 0, 0, 0.7987], ["Pt", "2a", 0, 0, 0.0712], ["Pt", "2a", 0, 0, 0.2704], ["Pt", "2a", 0, 0, 0.6709], ["Pt", "2a", 0, 0, 0.8701], ["Au", "2a", 0, 0, 0.4714], ["Al", "2a", 0, 0, 0.1169], ["Al", "2a", 0, 0, 0.3161], ["Al", "2a", 0, 0, 0.5182], ["Al", "2a", 0, 0, 0.7166], ["Al", "2a", 0, 0, 0.9157], ["Al", "4b", 0, 0.5, 0.0486], ["Al", "4b", 0, 0.5, 0.1482], ["Al", "4b", 0, 0.5, 0.2478], ["Al", "4b", 0, 0.5, 0.3474], ["Al", "4b", 0, 0.5, 0.4466]], "relaxed_in": "r²SCAN", "before_relaxation": {"source": "a guess, made by putting other elements into another crystal's structure, and relaxing or resizing it with learned potentials", "space_group": "I4mm", "cell": {"a": 4.395, "c": 53.093}, "sites": [["La", "2a", 0, 0, 0], ["La", "2a", 0, 0, 0.1988], ["La", "2a", 0, 0, 0.3981], ["La", "2a", 0, 0, 0.599], ["La", "2a", 0, 0, 0.7987], ["Pt", "2a", 0, 0, 0.0706], ["Pt", "2a", 0, 0, 0.2702], ["Pt", "2a", 0, 0, 0.6703], ["Pt", "2a", 0, 0, 0.8699], ["Au", "2a", 0, 0, 0.4708], ["Al", "2a", 0, 0, 0.1167], ["Al", "2a", 0, 0, 0.3163], ["Al", "2a", 0, 0, 0.5178], ["Al", "2a", 0, 0, 0.7165], ["Al", "2a", 0, 0, 0.9161], ["Al", "4b", 0, 0.5, 0.0485], ["Al", "4b", 0, 0.5, 0.1483], ["Al", "4b", 0, 0.5, 0.2481], ["Al", "4b", 0, 0.5, 0.3479], ["Al", "4b", 0, 0.5, 0.4469]]}}, "values": {"formation_energy_eV_per_atom": -0.883, "energy_above_hull_meV_per_atom": 0, "cohesive_energy_eV_per_atom": 4.87, "band_gap_eV": 0.0, "states_at_fermi_level_per_eV_per_atom": 0.44, "unenhanced_sommerfeld_coefficient_mJ_per_K2_per_mol_of_atoms": 1.03, "density_g_per_cm3": 6.73, "volume_Å3_per_atom": 20.5, "magnetic_order": "none", "formation_energy_with_spin_orbit_eV_per_atom": -0.883, "band_gap_with_spin_orbit_eV": 0.0, "states_at_fermi_level_with_spin_orbit_per_eV_per_atom": 0.43, "dimensions_of_bonding": 3, "is_polar": true, "nearest_neighbours_Å": {"Pt–Al": 2.46, "Au–Al": 2.52, "La–Al": 3.22}, "neighbours": {"La1": "12 Al (4 at 3.24, 4 at 3.41 and 4 at 3.61 Å) and 4 Au at 3.45 Å", "La2, La3, La4 and La5": "12 Al at 3.22 to 3.50 Å and 4 Pt at 3.43 to 3.44 Å", "Pt1, Pt2, Pt3 and Pt4": "5 Al at 2.46 to 2.50 Å and 4 La at 3.43 to 3.44 Å", "Au": "5 Al (1 at 2.52 and 4 at 2.56 Å) and 4 La at 3.45 Å", "Al1, Al2, Al4 and Al5": "1 Pt at 2.46 Å, 4 Al at 2.74 to 2.76 Å and 4 La at 3.22 to 3.23 Å", "Al3": "1 Au at 2.52 Å, 4 Al at 2.73 Å and 4 La at 3.24 Å", "Al6": "2 Pt at 2.50 Å, 6 Al (2 at 2.73 and 4 at 3.08 Å) and 4 La (2 at 3.41 and 2 at 3.50 Å) [distorted cuboctahedron]", "Al7, Al8 and Al9": "2 Pt at 2.50 Å (121 to 122° apart), 6 Al at 2.75 to 3.08 Å and 4 La at 3.41 to 3.50 Å [distorted cuboctahedron]", "Al10": "2 Au at 2.56 Å, 6 Al (2 at 2.74 and 4 at 3.08 Å) and 4 La (2 at 3.41 and 2 at 3.61 Å) [distorted cuboctahedron]"}, "lowest_mixture_of_other_formulas": [{"formula": "LaPtAl3", "space_group": "I4mm", "share_of_atoms": 0.6, "formation_energy_eV_per_atom": -0.922, "structure_is_from": "Alexandria"}, {"formula": "La2PtAuAl6", "space_group": "P4mm", "share_of_atoms": 0.4, "formation_energy_eV_per_atom": -0.824, "structure_is_by_analogy": true}], "energy_above_that_mixture_meV_per_atom": 0}, "notes_on_the_results": {"notes": ["The relaxed crystal is itself among the listed phases, one built by analogy with a form of La₅Cu₄AuAl₁₅.", "No lower state came from starting with parallel or opposed spins."]}, "run_times": {"relaxation_and_ground_state": ["The learned potential PET-MAD, first guess at the structure, which DFT may not use (25 atoms): 11 s on 4 vCPUs (AMD EPYC).", "r²SCAN single point, 16 runs: from 13 s (25 atoms, 128 k-points, light settings) to 76 s (50 atoms, 64 k-points, spin-polarised, light settings) on 16 vCPUs (AMD EPYC), summing to 6.0 min.", "r²SCAN single point (25 atoms, 81 k-points, light settings): 23 s on 4 vCPUs (AMD EPYC).", "r²SCAN relaxation (25 atoms, 81 k-points, 5 steps): 19 s on 16 vCPUs (AMD EPYC).", "r²SCAN single point with band energies (25 atoms, 81 k-points, bands at 71 k-points): 35 s on 16 vCPUs (AMD EPYC).", "r²SCAN single point with density of states (25 atoms, 49 k-points, 392-point k-mesh for the density of states): 24 s on 16 vCPUs (AMD EPYC).", "r²SCAN+SOC single point with density of states (25 atoms, 49 k-points, 392-point k-mesh for the density of states): 60 s on 16 vCPUs (AMD EPYC).", "Together these used 2.3 vCPU-hours."]}}